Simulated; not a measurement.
{"formula": "Y4Au3Ga", "space_group": "Pmm2", "property": "relaxed structure and formation energy", "method": {"name": "r²SCAN", "program": "our DFT code", "known_error": "On alloys and other crystals with few anions or none in our tests, it missed measured formation enthalpies by 0.05 eV per atom and volumes by 1.5% on average. Its competing phases and elements may have used any of our builds. Put on one zero, their energies agreed within 0.13 meV per atom in nine of ten, but about one magnetic run in fifty ended in another state."}, "notes": ["A learned potential took the relaxation's first steps, and DFT finished it. No distortion of lower symmetry was looked for, except any that an order of spins or orbitals brings, so the crystal may be unstable against one.", "The values with spin–orbit coupling rest on a further run, with no atom moved. All the others leave it out. In our tests on six compounds, our DFT code and VASP differed by 0.01 eV per atom on average in the coupling's effect on the formation energy.", "The hull is built from a list of measured and predicted phases of these elements, in the same method. Most of those were relaxed by a learned potential and then loosely by DFT, which in a few left the potential's cell as it was.", "In our tests the cohesive energies of 22 transition metals missed by 0.4 eV per atom on average, and a compound carries its elements' errors in proportion.", "The states at the Fermi level are averaged over about 0.1 eV.", "A label such as Y1 counts that element's sites, in the structure's order.", "The formation energy is relative to hcp Y (ferromagnetic in r²SCAN, unlike the real metal; the moments lower that metal by about 40 meV per Y atom), fcc Au and α-Ga.", "Our list of phases has no other structure of this formula, so none was compared."], "structure": {"cell": {"a": 3.764, "b": 4.566, "c": 11.086}, "sites": [["Y", "1a", 0, 0, 0], ["Y", "1b", 0, 0.5, 0.2837], ["Y", "1c", 0.5, 0, 0.5014], ["Y", "1d", 0.5, 0.5, 0.7792], ["Au", "1a", 0, 0, 0.728], ["Au", "1b", 0, 0.5, 0.5542], ["Au", "1c", 0.5, 0, 0.2211], ["Ga", "1d", 0.5, 0.5, 0.0597]], "relaxed_in": "r²SCAN", "before_relaxation": {"source": "a calculated one from the Alexandria database", "space_group": "Pmm2", "cell": {"a": 3.733, "b": 4.658, "c": 11.122}, "sites": [["Y", "1a", 0, 0, 0], ["Y", "1b", 0, 0.5, 0.286], ["Y", "1c", 0.5, 0, 0.5029], ["Y", "1d", 0.5, 0.5, 0.7822], ["Au", "1a", 0, 0, 0.7285], ["Au", "1b", 0, 0.5, 0.5561], ["Au", "1c", 0.5, 0, 0.2238], ["Ga", "1d", 0.5, 0.5, 0.0596]]}}, "values": {"formation_energy_eV_per_atom": -0.883, "energy_above_hull_meV_per_atom": 26, "cohesive_energy_eV_per_atom": 4.58, "band_gap_eV": 0.0, "states_at_fermi_level_per_eV_per_atom": 0.69, "unenhanced_sommerfeld_coefficient_mJ_per_K2_per_mol_of_atoms": 1.62, "density_g_per_cm3": 8.86, "volume_Å3_per_atom": 23.81, "magnetic_order": "none", "formation_energy_with_spin_orbit_eV_per_atom": -0.917, "band_gap_with_spin_orbit_eV": 0.0, "states_at_fermi_level_with_spin_orbit_per_eV_per_atom": 0.64, "dimensions_of_bonding": 3, "is_polar": true, "nearest_neighbours_Å": {"Au–Ga": 2.9, "Au–Au": 2.99, "Y–Au": 3.0}, "neighbours": {"Y1": "3 Au (1 at 3.01 and 2 at 3.09 Å) and 4 Ga at 3.03 Å", "Y2": "5 Au (1 at 3.00 and 4 at 3.04 Å), 2 Ga at 3.12 Å and 8 Y (2 at 3.76, 4 at 3.82 and 2 at 3.89 Å)", "Y3": "7 Au (4 at 3.02, 1 at 3.11 and 2 at 3.14 Å) and 8 Y (2 at 3.76, 4 at 3.82 and 2 at 3.83 Å)", "Y4": "6 Au (4 at 3.01 and 2 at 3.13 Å) and 1 Ga at 3.11 Å", "Au1 and Au2": "2 Au at 2.99 Å and 7 Y at 3.00 to 3.14 Å", "Au3": "2 Ga at 2.90 Å and 7 Y (4 at 3.04, 2 at 3.09 and 1 at 3.11 Å)", "Ga": "2 Au at 2.90 Å and 7 Y (4 at 3.03, 1 at 3.11 and 2 at 3.12 Å)"}, "shortest_distances_of_other_pairs_Å": {"Ga–Ga": 3.76}, "lowest_mixture_of_other_formulas": [{"formula": "YAu", "space_group": "Cmcm", "share_of_atoms": 0.75, "formation_energy_eV_per_atom": -0.957, "structure_is_from": "the Materials Project"}, {"formula": "YGa", "space_group": "Cmcm", "share_of_atoms": 0.25, "formation_energy_eV_per_atom": -0.764, "structure_is_from": "the Materials Project"}], "energy_above_that_mixture_meV_per_atom": 26}, "notes_on_the_results": {"notes": ["No lower state came from starting with parallel or opposed spins. The first, coarse run had moments, which died in the relaxation."]}, "run_times": {"relaxation_and_ground_state": ["The learned potential PET-MAD, first guess at the structure, which DFT may not use (8 atoms): 16 s on 4 vCPUs (AMD EPYC).", "Our DFT code, r²SCAN single point, 10 runs (8 atoms): from 16 s (168 k-points, light settings) to 39 s (168 k-points, spin-polarised, light settings) on 4 vCPUs (AMD EPYC), summing to 4.8 min.", "Our DFT code, r²SCAN single point, 2 runs (16 atoms, 96 k-points, spin-polarised, light settings): 21 to 31 s each on 16 vCPUs (AMD EPYC).", "Our DFT code, r²SCAN relaxation, 3 runs (8 atoms): from 17 s (480 k-points, 4 steps) to 30 s (210 k-points, spin-polarised, 5 steps) on 16 vCPUs (AMD EPYC), summing to 73 s.", "Our DFT code, r²SCAN single point with band energies (8 atoms, 252 k-points, bands at 225 k-points): 18 s on 16 vCPUs (AMD EPYC).", "Our DFT code, r²SCAN single point with density of states (8 atoms, 120 k-points, 960-point k-mesh for the density of states): 8 s on 16 vCPUs (AMD EPYC).", "Our DFT code, r²SCAN+SOC single point with density of states (8 atoms, 120 k-points, 960-point k-mesh for the density of states): 34 s on 16 vCPUs (AMD EPYC).", "Together these used 70 vCPU-minutes."]}}